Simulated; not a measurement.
{"formula": "Ni15AlSn4", "space_group": "P4/mmm", "property": "relaxed structure and formation energy", "method": {"name": "r²SCAN", "program": "dft", "known_error": "On magnetic metals in our tests, it missed measured formation enthalpies by 0.08 eV per atom and volumes by 2% on average. Its competing phases and elements may have used any of our builds. Put on one zero, their energies agreed within 0.13 meV per atom in nine of ten, but about one magnetic run in fifty ended in another state."}, "notes": ["A learned potential took the relaxation's first steps, and DFT finished it. No distortion of lower symmetry was looked for, except any that an order of spins or orbitals brings, so the crystal may be unstable against one.", "The values with spin–orbit coupling rest on a further run, with no atom moved and the spins started along c. All the others leave it out.", "The hull is built from a list of measured and predicted phases of these elements, in the same method. Most of those were relaxed by a learned potential and then loosely by DFT, which in a few left the potential's cell as it was.", "In our tests the cohesive energies of 22 transition metals missed by 0.4 eV per atom on average, and a compound carries its elements' errors in proportion.", "The states at the Fermi level are averaged over about 0.1 eV.", "A label such as Ni1 counts that element's sites, in the structure's order.", "The formation energy is relative to ferromagnetic fcc Ni, fcc Al and grey Sn.", "Our list of phases has no other structure of this formula, so none was compared.", "r²SCAN puts grey tin, the reference for Sn, about 0.1 eV per atom too far below white tin, the metal (against the real difference in Mehl et al., arXiv:2010.07168). So a metal's formation energy can be about 0.1 eV too high for each Sn atom, as our fit to measured intermetallics also finds, with a wide scatter. That changes its energy above the hull only where elemental Sn is a competing phase."], "caution": "Some of these results are doubtful; see the notes after them.", "structure": {"cell": {"a": 3.666, "c": 18.21}, "sites": [["Ni", "1a", 0, 0, 0], ["Ni", "2e", 0, 0.5, 0.5], ["Ni", "2g", 0, 0, 0.1949], ["Ni", "2g", 0, 0, 0.3981], ["Ni", "4i", 0, 0.5, 0.0915], ["Ni", "4i", 0, 0.5, 0.2962], ["Al", "1c", 0.5, 0.5, 0], ["Sn", "2h", 0.5, 0.5, 0.194], ["Sn", "2h", 0.5, 0.5, 0.3981]], "relaxed_in": "r²SCAN", "before_relaxation": {"source": "a calculated one from the Alexandria database", "space_group": "P4/mmm", "cell": {"a": 3.715, "c": 18.35}, "sites": [["Ni", "1a", 0, 0, 0], ["Ni", "2e", 0, 0.5, 0.5], ["Ni", "2g", 0, 0, 0.1947], ["Ni", "2g", 0, 0, 0.398], ["Ni", "4i", 0, 0.5, 0.0914], ["Ni", "4i", 0, 0.5, 0.2959], ["Al", "1c", 0.5, 0.5, 0], ["Sn", "2h", 0.5, 0.5, 0.1933], ["Sn", "2h", 0.5, 0.5, 0.3978]]}}, "values": {"formation_energy_eV_per_atom": -0.183, "energy_above_hull_meV_per_atom": 10, "cohesive_energy_eV_per_atom": 4.5, "band_gap_eV": 0.0, "states_at_fermi_level_per_eV_per_atom": 0.52, "unenhanced_sommerfeld_coefficient_mJ_per_K2_per_mol_of_atoms": 1.22, "density_g_per_cm3": 9.38, "volume_Å3_per_atom": 12.24, "magnetic_order": "ferromagnetic", "kind_of_order_is_decided_in_this_method": false, "net_moment_μB_per_formula_unit": 1.48, "formation_energy_with_spin_orbit_eV_per_atom": -0.182, "band_gap_with_spin_orbit_eV": 0.0, "states_at_fermi_level_with_spin_orbit_per_eV_per_atom": 0.51, "dimensions_of_bonding": 3, "is_polar": false, "nearest_neighbours_Å": {"Ni–Al": 2.48, "Ni–Ni": 2.48, "Ni–Sn": 2.59}, "neighbours": {"Ni1": "8 Ni at 2.48 Å and 4 Al at 2.59 Å [cuboctahedron]", "Ni2, Ni3, Ni4 and Ni6": "8 Ni at 2.59 to 2.63 Å and 4 Sn at 2.59 to 2.61 Å [cuboctahedron]", "Ni5": "8 Ni (2 at 2.48, 4 at 2.59 and 2 at 2.63 Å), 2 Al at 2.48 Å and 2 Sn at 2.62 Å [cuboctahedron]", "Al": "12 Ni (8 at 2.48 and 4 at 2.59 Å) [cuboctahedron]", "Sn1 and Sn2": "12 Ni at 2.59 to 2.62 Å [cuboctahedron]"}, "shortest_distances_of_other_pairs_Å": {"Al–Sn": 3.53, "Al–Al": 3.67, "Sn–Sn": 3.67}, "lowest_mixture_of_other_formulas": [{"formula": "Ni3Sn2", "space_group": "Pnma", "share_of_atoms": 0.5, "formation_energy_eV_per_atom": -0.215, "structure_is_from": "the Materials Project"}, {"formula": "Ni", "share_of_atoms": 0.3}, {"formula": "Ni3Al", "space_group": "Pm-3m", "share_of_atoms": 0.2, "formation_energy_eV_per_atom": -0.424, "structure_is_from": "the Materials Project"}], "energy_above_that_mixture_meV_per_atom": 10}, "notes_on_the_results": {"notes": ["The relaxed crystal is itself among the listed phases, one from Alexandria.", "The magnetic order is undecided, since the lowest states are too close to rank with confidence. DFT often gives a metal weak moments that the real one lacks, so this one's may not be real."]}, "run_times": {"relaxation_and_ground_state": ["The learned potential PET-OMat, first guess at the structure, which DFT may not use (20 atoms): 13 s on 4 vCPUs (AMD EPYC).", "r²SCAN single point, 11 runs: from 17 s (20 atoms, 128 k-points, spin-polarised, light settings) to 2.5 min (40 atoms, 98 k-points, spin-polarised, light settings) on 4 vCPUs, summing to 14 min.", "r²SCAN single point, 4 runs (spin-polarised): from 11 s (20 atoms, 128 k-points, light settings) to 5.1 min (40 atoms, 450 k-points) on 16 vCPUs, summing to 6.1 min.", "r²SCAN single point (40 atoms, 64 k-points, spin-polarised, light settings): 7 s on one H100 GPU.", "r²SCAN relaxation (20 atoms, 144 k-points, spin-polarised, 4 steps): 2.1 min on 4 vCPUs (Intel Xeon Platinum 8259CL).", "r²SCAN single point, 3 runs (40 atoms, spin-polarised, light settings): from 1.9 min (64 k-points) to 21 min (81 k-points) on 16 vCPUs, summing to 28 min.", "r²SCAN single point (40 atoms, 81 k-points, spin-polarised, light settings): 18 min on 4 vCPUs (Intel Xeon 6975P-C).", "r²SCAN single point with band energies (20 atoms, 900 k-points, bands at 124 k-points, spin-polarised): 2.9 min on 4 vCPUs (AMD EPYC 9R45).", "r²SCAN single point with density of states (20 atoms, 98 k-points, 784-point k-mesh for the density of states, spin-polarised): 58 s on 4 vCPUs (Intel Xeon 6975P-C).", "r²SCAN+SOC single point with density of states (20 atoms, 98 k-points, 784-point k-mesh for the density of states): 8 s on one H100 GPU.", "Together these used 12 vCPU-hours and 15 s of an H100."]}}